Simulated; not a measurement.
{"formula": "CaAg2GeS4", "space_group": "I222", "property": "refractive index and optical absorption", "method": {"name": "r²SCAN by independent particles, moved to HSE06's gap, without excitons, local fields, phonons or spin–orbit coupling", "program": "dft", "known_error": "In our tests on 54 crystals with direct gaps over 1.2 eV, it missed the refractive index measured below the gap by 3% on average, while Abbe numbers were about a quarter too high, and absorption near the edge was often only half the measured."}, "notes": ["The onsets share the error of HSE06's gap. In our tests on 80 compounds of Cu or Ag, HSE06 missed the measured gap by 0.35 eV on average, and was usually too narrow.", "Coordinates of k are in the reciprocal axes of the conventional cell.", "The remaining notes are on the crystal's structure and ground state.", "r²SCAN puts Cu's and Ag's filled d levels too high, so such a compound's gap is typically 0.6 to 1.1 eV too narrow, and can close."], "caution": "Some of these results are doubtful; see the notes after them.", "structure": {"cell": {"a": 6.842, "b": 7.147, "c": 7.164}, "sites": [["Ag", "4g", 0, 0.2914, 0], ["Ca", "2b", 0.5, 0, 0], ["Ge", "2c", 0, 0, 0.5], ["S", "8k", 0.1866, 0.1817, 0.3225]], "relaxed_in": "r²SCAN", "starting_structure": "a calculated one, made by putting other elements into a structure from the Materials Project or the Crystallography Open Database and relaxing it with the learned potential PET-OMat"}, "values": {"refractive_index_at_long_wavelengths": 2.46, "electronic_permittivity": 6.07, "refractive_index_at_589_nm": 2.63, "refractive_index_at_589_nm_by_polarisation": {"along a": 2.72, "along b": 2.48, "along c": 2.69}, "birefringence_at_long_wavelengths": 0.171, "birefringence_at_589_nm": 0.234, "abbe_number": null, "onset_of_direct_absorption_at_1_per_μm_eV": 2.69, "onset_above_band_gap_eV": 1.45, "onset_of_direct_absorption_at_10_per_μm_eV": 3.42, "direct_absorption_at_589_nm_per_μm": 0.21, "efficiency_of_an_ideal_solar_cell_0.5_μm_thick_by_direct_absorption_percent": 6.6}, "ground_state": {"method": "r²SCAN", "program": "dft", "energy_above_hull_meV_per_atom": 33, "magnetic_order": "none"}, "notes_on_the_results": {"notes": ["Every transition is moved up by 0.67 eV, which makes the least direct gap 1.58 eV, as in HSE06. The band gap in HSE06 is 1.24 eV, and without phonons nothing is absorbed between the two.", "The transition across r²SCAN's least direct gap, at the zone-boundary point k = (0, 0, 1), is weak: its Kane energy 2|p|²/m is 0.03 eV, as a mean over polarisations (0.00 along a, 0.10 along b and 0.00 along c). The first transition at that point whose mean Kane energy is 1 eV or more lies 2.07 eV higher.", "Direct absorption that is under 1 per μm, but can still matter in a thick piece, begins at the least direct gap of 1.58 eV.", "Some polarisation reaches 1 per μm at 2.50 eV, and at 2.81 eV all of them do, a spread of 0.32 eV. By axis, it is first reached at 2.50 eV along a, 2.81 eV along b and 2.79 eV along c.", "Up to 9 eV, the mean ε₂, smoothed by 0.1 eV, has peaks of 8.3 at 5.3 eV and 8.2 at 6.5 eV.", "Light of 589 nm lies above the direct gap, so the index there is the real part of a complex one, which we haven't tested and which can change fast with the wavelength. The mean index rises by 0.1505 from 656 to 486 nm, for an Abbe number of 10.9, which doesn't count, since the crystal absorbs at or near those wavelengths.", "Sunlight (AM1.5G) offers 37.9 mA/cm² above the band gap of 1.24 eV, of which a film 500 nm thick on a mirror, with no reflection at its front, absorbs 7.9 by direct transitions. With only the radiative loss of a perfect absorber with that gap, a film's efficiency would be 6.6%. With so indirect a gap a real film also absorbs with a phonon's help, as silicon does, and could be far more efficient."]}, "run_times": {"this_property": ["HSE06 single point (8 atoms, 108 k-points): 13 s on 16 vCPUs (AMD EPYC).", "r²SCAN single point with independent-particle optics (8 atoms, 192 k-points, 48-point k-mesh for the optics, 82 bands, k·p interpolation between the k-points): 34 s on 4 vCPUs (AMD EPYC).", "r²SCAN single point with independent-particle optics (8 atoms, 192 k-points, 1 k-point for the optics, 18 empty bands): 19 s on 4 vCPUs (AMD EPYC).", "Together these used 7.0 vCPU-minutes."]}}